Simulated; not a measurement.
{"formula": "YSc2MgCu4", "space_group": "R-3m", "property": "optical response and colour of a metal", "method": {"name": "r²SCAN", "program": "dft", "known_error": "In our tests on 21 metals, its reflectance near 633 nm missed the measured one by 4 percentage points in the median, but by 19 to 28 in copper, TiN and AuAl₂, and in an earlier test by 38 in VN."}, "notes": ["The spectrum is that of independent particles, without local fields or spin–orbit coupling. The free electrons' damping isn't calculated, but taken as 0.1 eV. The transitions between bands are smeared by 0.1 eV, and their lifetimes, which would smooth peaks and dips, are left out.", "A reflectance is a flat surface's at normal incidence, and the colour is that of its mirror reflection in daylight. They and ε are means over polarisations. The film is free-standing and has that mean ε, and the sunlight is AM1.5G. The sphere is far smaller than the wavelength, and a value for a range is a mean over photon energy.", "r²SCAN puts the filled d bands of Cu too high, so any transitions from them begin too low, in a true metal by some tenths of an eV.", "The lowest plasmon is taken as the first energy at which ε₁ rises through zero with an ε₂ under 2, or under 5 if that zero is sharp. The strongest peak of energy loss can lie far higher. Over 8 eV ε₁ often grazes zero, so the plasmon can be many eV wide, and another zero could have counted. Its energy hasn't been tested against measurement."], "structure": {"cell": {"a": 4.552, "c": 23.574}, "sites": [["Y", "3a", 0, 0, 0], ["Sc", "6c", 0, 0, 0.2428], ["Mg", "3b", 0, 0, 0.5], ["Cu", "6c", 0, 0, 0.1233], ["Cu", "6c", 0, 0, 0.3889]], "relaxed_in": "r²SCAN", "starting_structure": "a calculated one from the Alexandria database"}, "values": {"unscreened_plasma_energy_of_free_electrons_eV": 3.76, "least_unscreened_plasma_energy_over_polarisations_eV": 3.64, "polarisation_of_plasmon_and_onset": "none, as they are those of the mean ε", "lowest_plasmon_eV": 12.8, "interband_onset_eV": null, "reflectance_percent": {"450 nm": 41, "550 nm": 49, "633 nm": 56, "650 nm": 58}, "permittivity_at_633_nm": {"ε1": -5.2, "ε2": 10}, "interband_ε2": {"0.5 eV": 102, "0.75 eV": 68, "1 eV": 38, "1.25 eV": 21, "1.5 eV": 11, "2 eV": 9.7, "3 eV": 7.9, "5 eV": 7.9}, "plasmonic_quality_−ε1/ε2_at_633_nm": 0.52, "colour_CIELAB": {"L*": 76, "a*": 3, "b*": 9, "C*": 10}, "sunlight_absorbed_by_an_opaque_piece_percent": 37, "daylight_through_a_10_nm_film_percent": 42, "width_of_hyperbolic_range_eV": 0.0, "absorption_of_a_small_sphere_in_water_um2_per_um3": {"400 to 700 nm": 27, "700 to 1350 nm": 6.0}, "mean_interband_ε2_from_800_to_2500_nm": 43}, "ground_state": {"method": "r²SCAN", "program": "dft", "energy_above_hull_meV_per_atom": 52, "magnetic_order": "none"}, "notes_on_the_results": {"notes": ["The free electrons' plasma energy is 3.76 eV (3.6 across c and 4.0 along c). The mean ε₁ first rises through zero at 2.89 eV, but with an ε₂ of 7.7 that is too damped to count as a plasmon. The lowest zero that is sharp, or has little loss, is the plasmon at 12.80 eV.", "Up to 8 eV, the mean ε₂ of the transitions between bands has a local peak of 9.9 at 5.6 eV. It is already over 1 at 0.3 eV, the lowest energy that is looked at, so no onset is given. A clear window, in which it stays under 1 just above the plasmon, is looked for only where the plasmon lies under 5 eV.", "At 633 nm, by axis, ε is −3.7 + 11i across c and −8.3 + 8.8i along c. Depending on the polarisation, it reflects 52% across c and 65% along c, a contrast of 13 points.", "The absorption of a small sphere of it in water has no strong, clear peak between 0.5 and 5 eV, but rises to 59 μm² per μm³ by 5 eV. The sphere's plasmon needs ε₁ near −3.5 and a small ε₂.", "From 4.81 eV to 5.56 eV, ε₁ is negative for one polarisation and positive for another, and that is the widest of several such stretches. But to count as hyperbolic it has to be larger in size than ε₂ in both, and no such range is 0.05 eV wide. Within that stretch it comes nearest at 5.47 eV, where ε is 0.99 + 9.4i across c and −0.72 + 6.8i along c."]}, "run_times": {"this_property": ["r²SCAN single point with independent-particle optics (8 atoms, 500 k-points, 117 bands, k·p interpolation between the k-points): 54 s on 4 vCPUs (AMD EPYC)."]}}